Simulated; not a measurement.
{"title": "Selective deposition: binding and first reactions of PH₃ [phosphine] on Si(100)-(2×1), with one Cl on each dimer atom", "notation": "A star marks what is bound to the surface.", "series": [{"series": "Selective deposition: PH₃ [phosphine] on each surface", "what_changes": "the surface"}, {"series": "Selective deposition: each precursor on Si(100)-(2×1), with one Cl on each dimer atom", "what_changes": "the precursor"}], "method": {"slab": "The slab was cut from the bulk crystal, with 7 atomic layers and an H-capped back. The lowest 2 layers and their H are held. For this record DFT relaxed all but the 32 held atoms of the slab's 80 (Si₅₆H₁₆Cl₈), in a periodic cell of 10.87 by 10.87 Å at 90° (1.18 nm²) that is 27.5 Å high.", "dft": "Plane-wave PAW DFT, with a cutoff of 510 eV (around which the plane waves fade out), a 2×2 mesh of k-points shifted from Γ by 0.5 and 0.5 of a step, Gaussian smearing of 0.01 eV and a dipole correction. Each gas is one molecule in a box, at the same cutoff. Structures were converged on r²SCAN+rVV10's own forces, to 0.03 eV/Å unless a doubt says otherwise, by our optimiser, in which a learned potential only chooses the next point. Each energy is then a single point with a search for lower electronic states, magnetic ones included. The values in HSE06-D3(BJ), optB88-vdW, rev-vdW-DF2 and ωB97M-V are such single points on r²SCAN+rVV10's structures, and not those methods' own minima or saddles.", "search_for_poses": "Poses of the whole molecule were proposed by the learned potential PET-MAD-S 1.6.0 and another learned potential, from 208 starts and by brief heating. DFT relaxed 6 of the lowest. The bound state is the lowest that stayed whole, of those and of the reactions' own starts, and a lower one may exist.", "search_for_reactions": "The sorts of reaction were chosen by rule, from the molecule's groups and the face's sites. Each was searched with the potential PET-MAD (PET-MAD-S 1.6, learned from r²SCAN without spin), with D3(BJ) added, from many docked starts at a few sites of each kind and from the lowest poses, by climbing from half-made bonds and by driving them. A second search with a learned potential proposed further paths. DFT followed the likeliest paths of the likeliest sorts, going by their tops and by how firmly their products are held. A product is its own path's, and a lower one may lie at another site. A saddle has a negative curvature in DFT, and was followed down on both sides. No barrier was searched for between the gas, the bound state and a path's own start. A lower path, or another reaction altogether, may exist.", "warnings": "The optimiser's points go through the program's interface for dynamics, which can warn of a trajectory's energy whenever the search jumps to an unrelated structure. A real change of electronic state at a given structure shows against its single point, and is then listed as a doubt.", "states": "All of these are r²SCAN+rVV10's, unless a key names another method. An atom's number is its place in the cell, and a bonded neighbour is any atom within about 1.3 times the sum of the covalent radii, which at a saddle can be a mere contact. Energies count from the surface before the step, with any arriving gas far away. An imaginary wavenumber is from DFT's curvature along a direction that the optimiser's model gave, so its size is a lower limit. Bader's charges are left out where their basins were doubtful, and on a slab with covalent bonds between like atoms, where their signs can mislead. Löwdin's are on another scale, and are too positive by the electrons that their orbitals miss, as their mean shows. A slab's gap and edges are those of the whole thin slab at its k-points, surface states and underside included, so they aren't the material's own. Those points omit Γ, so they can overstate even the slab's gap, and serve only to compare states. Where a molecule has no bound empty level, its LUMO is a state of its box. The dipole is the whole cell's, and is positive where its positive end is on top. Lists of vibrations hold the other atoms still, and so can give a smaller imaginary one. Positions are those of the molecule and the atoms that hold it, with the vacuum along +z."}, "known_errors": ["This method's transition states missed our check against measurements: r²SCAN+rVV10 put 18 of 19, mostly of small molecules on silicon and metals, lower against the gas than experiments do, and was off by 0.38 eV on average (76% of their mean size, or 3.7 decades in a rate at 250 °C), and rev-vdW-DF2 by 0.30 eV (59%). A second check judged r²SCAN+rVV10's mean errors by pass marks that we fixed beforehand. Its measurements are mostly of small molecules, and its desorptions mostly of weakly bound ones, near 200 K. The 55 free-energy barriers to desorption from metals were 22% off, mostly too high, which passes, but is no better than guessing one value for all (rev-vdW-DF2 was 30% off, mostly too low, and misses). Without Au and Ag r²SCAN+rVV10's error is 32%, which would miss. The 31 on bare oxides and graphite were 18% off, which passes (rev-vdW-DF2 was 29% off, and misses). The 20 prefactors of desorption were 1.5 decades off, mostly too high, which only just passes, but is no better than guessing one value for all. The 16 free-energy barriers to a first reaction on metals were 26% off, mostly too low, which misses (rev-vdW-DF2 was 26% off, mostly too low, and misses). The 14 free-energy barriers to a layer's decomposition on metals were 51% off, mostly too high, which misses, and is no better than guessing one value for all (rev-vdW-DF2 was 50% off, and misses). The worst was four times too high, in a perfect layer that left its fragments no free site, and 3 more layers gave no value. The 10 chances that a precursor reacts at a collision were 4.2 decades off, too high in 8, which misses, and is no better than guessing one value for all (rev-vdW-DF2 was 4.0 decades off, too high in 8, and misses). About half of those references are our estimates from the dose that saturates a face, whereas the calculation is for its best site. The 12 chances that H₂ or CH₄ reacts at a collision with a metal were 1.6 decades off, too high in 12, which passes (rev-vdW-DF2 was 1.0 decades off, too high in 10, and passes). The 43 full layers' densities were 27% off, which misses. On metals the outcome was right for 42 of 43 molecules that react on heating, and 18 of 27 that leave whole, which misses. Another 5 of its slowest cases hadn't ended. No rate was checked for a precursor of Mo, Ru or Hf, on a native oxide, or for any precursor on a layer.", "In r²SCAN+rVV10, 39 bound states moved by 0.02 eV on average (1% of the binding), and by 0.2 eV at most. The tops of 34 fastest reactions moved by 0.11 eV (11% of the barrier): four were lower by 0.1 to 0.5 eV, and three were higher, the worst by 0.8 and 1.2 eV. Once a slower reaction's top fell by 0.5 eV, which made it the fastest. Both searches share their potentials and their rules for sites, so they can miss the same path.", "Outside the rates, energies are electronic ones, extrapolated to no smearing, with no zero-point, thermal or entropy terms and no spin–orbit coupling. They hold for this slab and coverage, and the slab's size wasn't varied for this case.", "The face is one ideal slab, without steps, defects or impurities other than any that its description names, and it carries one such molecule in each cell.", "These are calculated steps on ideal slabs, and no forecast of whether or where a film grows, even where the methods agree. A rule that we built on such steps called 22 of 50 published cases of selective deposition rightly (44%), where always saying “no selectivity” gets 25."], "binding": {"value": {"quantity": "adsorption energy, which is negative where it binds. With its sign turned it's the barrier to desorption, if none lies in the way of adsorption", "eV": {"r²SCAN+rVV10": -0.15, "HSE06-D3(BJ)": -0.18, "optB88-vdW": -0.19, "rev-vdW-DF2": -0.14, "ωB97M-V": -0.16}, "agreement": "The slab's 5 methods with dispersion agree on the sign, and span 0.05 eV, or 33% of r²SCAN+rVV10's value."}, "relaxed_poses_above_the_lowest_in_r²SCAN+rVV10_eV": "0.00, 0.00, 0.00, 0.00, 0.01, 0.01. These are the relaxations' own energies, before any search for a lower magnetic state.", "held_by": "no bond or hydrogen bond, going by distances", "shortest_distances_Å": {"its P to the face's Cl": 3.6}, "states": {"the surface alone": {"bonded_neighbours_Å": {"Cl73": "Si49 2.06", "Cl77": "Si53 2.06"}, "loewdin_charges_e": {"Cl73": -0.2, "Cl77": -0.2, "mean of all atoms": 0.04}, "gap_eV": {"r²SCAN+rVV10": 1.5, "HSE06-D3(BJ)": 1.95}, "band_edges_from_the_vacuum_eV": {"r²SCAN+rVV10": {"highest_filled": -6.22, "lowest_empty": -4.71}, "HSE06-D3(BJ)": {"highest_filled": -6.55, "lowest_empty": -4.6}}, "dipole_e_Å": -0.66}, "the free molecule": {"bonded_neighbours_Å": {"P81": "H84 1.42, H82 1.42, H83 1.42", "H82": "P81 1.42"}, "loewdin_charges_e": {"P81": 0.06, "H82": 0.04, "mean of all atoms": 0.05}, "homo_lumo_gap_eV": {"r²SCAN+rVV10": 6.77, "HSE06-D3(BJ)": 6.92}}, "the bound molecule": {"bonded_neighbours_Å": {"Cl73": "Si49 2.06", "Cl77": "Si53 2.06", "P81": "H82 1.42, H83 1.42, H84 1.42", "H82": "P81 1.42"}, "loewdin_charges_e": {"Cl73": -0.19, "Cl77": -0.2, "P81": 0.05, "H82": 0.03, "mean of all atoms": 0.04}, "gap_eV": {"r²SCAN+rVV10": 1.5, "HSE06-D3(BJ)": 1.95}, "dipole_e_Å": -0.67}}, "vibrations": {"method": "r²SCAN+rVV10, harmonic, with imaginary wavenumbers written as negative", "moving_atoms": "H3P", "zero_point_energy_less_the_reactants_eV": 0.02, "wavenumbers_per_cm": [2414, 2400, 2390, 1128, 1127, 995, 120, 91, 72, 50, 29, 23]}, "positions_Å": "Si49 3.22 4.93 14.94; Si53 -3.22 5.94 14.94; Cl73 2.73 5.44 16.87; Cl77 -2.73 5.44 16.87; P81 0.52 5.61 19.71; H82 -0.25 5.33 18.56; H83 1.06 4.30 19.76; H84 -0.54 5.29 20.60"}, "reactions": [{"sort": "condensation of its P–H with the face's Cl", "equation": "Cl* + PH₃ → PH₂* + HCl", "reacting_bonds": {"where_the_path's_search_began": "in place of a Cl atom bonded to one Si", "bonds_to_form": ["H82–Cl76", "P81–Si52"], "bonds_to_break": ["Cl76–Si52", "H82–P81"]}, "outcome": "Two saddles were found on the path.", "values": [{"quantity": "barrier, from the bound molecule to the highest saddle", "eV": {"r²SCAN+rVV10": 0.94, "HSE06-D3(BJ)": 0.87, "optB88-vdW": 1.0, "rev-vdW-DF2": 0.92, "ωB97M-V": 1.13}, "agreement": "The slab's 5 methods with dispersion span 0.26 eV, or 28% of r²SCAN+rVV10's value."}, {"quantity": "energy of the highest saddle, from the reactants apart", "eV": {"r²SCAN+rVV10": 0.8, "HSE06-D3(BJ)": 0.69, "optB88-vdW": 0.81, "rev-vdW-DF2": 0.78, "ωB97M-V": 0.97}, "agreement": "The slab's 5 methods with dispersion agree on the sign, and span 0.28 eV, or 35% of r²SCAN+rVV10's value."}, {"quantity": "energy of the path's last minimum, from the reactants apart. It lies near or above the products apart, and no barrier between the two is known", "eV": {"r²SCAN+rVV10": 0.69, "HSE06-D3(BJ)": 0.58, "optB88-vdW": 0.71, "rev-vdW-DF2": 0.7, "ωB97M-V": 0.7}, "agreement": "The slab's 5 methods with dispersion agree on the sign, and span 0.13 eV, or 19% of r²SCAN+rVV10's value."}, {"quantity": "reaction energy with the by-product in the gas, from the reactants apart", "eV": {"r²SCAN+rVV10": 0.46, "HSE06-D3(BJ)": 0.34, "optB88-vdW": 0.45, "rev-vdW-DF2": 0.42, "ωB97M-V": 0.46}, "agreement": "The slab's 5 methods with dispersion agree on the sign, and span 0.12 eV, or 26% of r²SCAN+rVV10's value."}], "states": [{"state": "the path's start", "is": "a minimum", "energy_eV": -0.12, "lengths_Å": {"H82–Cl76": 3.7, "P81–Si52": 5.34, "Cl76–Si52": 2.06, "H82–P81": 1.42}, "bonded_neighbours_Å": {"Si52": "Cl76 2.06, Si43 2.36, Si44 2.36, Si49 2.42", "Cl76": "Si52 2.06", "P81": "H83 1.42, H82 1.42, H84 1.42", "H82": "P81 1.42"}, "loewdin_charges_e": {"Si52": 0.37, "Cl76": -0.2, "P81": 0.05, "H82": 0.04, "mean of all atoms": 0.04}, "gap_eV": {"r²SCAN+rVV10": 1.5, "HSE06-D3(BJ)": 1.95}, "dipole_e_Å": -0.59}, {"state": "saddle 1", "is": "a saddle", "energy_eV": 0.46, "lengths_Å": {"H82–Cl76": 2.76, "P81–Si52": 2.32, "Cl76–Si52": 2.61, "H82–P81": 1.4}, "angles_deg": {"Si52–Cl76–H82": 73, "P81–H82–Cl76": 80, "Cl76–Si52–P81": 71, "H82–P81–Si52": 115}, "imaginary_wavenumber_per_cm": 52, "bonded_neighbours_Å": {"Si52": "P81 2.32, Si44 2.35, Si43 2.35, Si49 2.44, Cl76 2.61", "Cl76": "Si52 2.61", "P81": "H82 1.40, H83 1.40, H84 1.41, Si52 2.32", "H82": "P81 1.40"}, "loewdin_charges_e": {"Si52": 0.22, "Cl76": -0.48, "P81": 0.5, "H82": 0.1, "mean of all atoms": 0.04}, "gap_eV": {"r²SCAN+rVV10": 1.52, "HSE06-D3(BJ)": 1.96}, "dipole_e_Å": -0.19}, {"state": "intermediate 1", "is": "a minimum", "energy_eV": 0.32, "lengths_Å": {"H82–Cl76": 2.85, "P81–Si52": 2.29, "Cl76–Si52": 3.23, "H82–P81": 1.4}, "other_bonds_since_the_reactants": "Si44–Cl76 formed"}, {"state": "saddle 2", "is": "a saddle", "energy_eV": 0.8, "lengths_Å": {"H82–Cl76": 1.58, "P81–Si52": 2.26, "Cl76–Si52": 3.7, "H82–P81": 1.64}, "angles_deg": {"Si52–Cl76–H82": 51, "P81–H82–Cl76": 153, "Cl76–Si52–P81": 57, "H82–P81–Si52": 97}, "imaginary_wavenumber_per_cm": 430, "bonded_neighbours_Å": {"Si52": "P81 2.26, Si43 2.36, Si44 2.36, Si49 2.40", "Cl76": "H82 1.58", "P81": "H83 1.41, H84 1.41, H82 1.64, Si52 2.26", "H82": "Cl76 1.58, P81 1.64"}, "loewdin_charges_e": {"Si52": 0.1, "Cl76": -0.36, "P81": 0.26, "H82": 0.15, "mean of all atoms": 0.04}, "gap_eV": {"r²SCAN+rVV10": 1.54, "HSE06-D3(BJ)": 1.98}, "dipole_e_Å": -0.34}, {"state": "the path's end", "is": "a minimum", "energy_eV": 0.69, "lengths_Å": {"H82–Cl76": 1.33, "P81–Si52": 2.27, "Cl76–Si52": 3.81, "H82–P81": 2.04}, "bonded_neighbours_Å": {"Si52": "P81 2.27, Si43 2.36, Si44 2.37, Si49 2.40", "Cl76": "H82 1.33", "P81": "H84 1.42, H83 1.42, Si52 2.27", "H82": "Cl76 1.33"}, "loewdin_charges_e": {"Si52": 0.12, "Cl76": -0.19, "P81": 0.05, "H82": 0.21, "mean of all atoms": 0.04}, "gap_eV": {"r²SCAN+rVV10": 1.54, "HSE06-D3(BJ)": 1.99}, "dipole_e_Å": -0.47}, {"state": "the surface after the step", "is": "a minimum", "lengths_Å": {"P81–Si52": 2.26}, "bonded_neighbours_Å": {"Si52": "P81 2.26, Si44 2.36, Si43 2.36, Si49 2.41", "P81": "H84 1.42, H83 1.42, Si52 2.26"}, "loewdin_charges_e": {"Si52": 0.14, "P81": 0.03, "mean of all atoms": 0.04}, "gap_eV": {"r²SCAN+rVV10": 1.52, "HSE06-D3(BJ)": 1.97}, "band_edges_from_the_vacuum_eV": {"r²SCAN+rVV10": {"highest_filled": -6.05, "lowest_empty": -4.53}, "HSE06-D3(BJ)": {"highest_filled": -6.38, "lowest_empty": -4.41}}, "dipole_e_Å": -0.54}, {"state": "the leaving gas", "is": "a molecule of HCl", "lengths_Å": {"H82–Cl76": 1.28}, "bonded_neighbours_Å": {"Cl76": "H82 1.28", "H82": "Cl76 1.28"}, "loewdin_charges_e": {"Cl76": -0.19, "H82": 0.28, "mean of all atoms": 0.05}, "homo_lumo_gap_eV": {"r²SCAN+rVV10": 7.77, "HSE06-D3(BJ)": 8.29}}], "vibrations_at_its_top": {"method": "r²SCAN+rVV10, harmonic, with imaginary wavenumbers written as negative", "moving_atoms": "H3ClPSi", "zero_point_energy_less_the_reactants_eV": -0.03, "wavenumbers_per_cm": [2468, 2438, 1178, 1020, 895, 717, 610, 470, 362, 340, 322, 187, 153, 148, 130, 95, 86, -412]}, "positions_Å": {"saddle 2": "Si43 4.02 1.42 13.70; Si44 6.74 4.15 13.81; Si49 3.17 4.99 14.88; Si52 4.84 3.27 14.90; Cl76 8.30 2.74 16.08; P81 5.33 2.80 17.06; H82 6.94 2.55 16.85; H83 5.07 3.99 17.76; H84 4.35 1.93 17.56", "the surface after the step": "Si43 4.02 1.44 13.74; Si44 6.71 4.13 13.74; Si49 3.22 4.93 14.92; Si52 4.92 3.23 15.00; P81 5.46 2.68 17.13; H83 5.58 4.04 17.52; H84 4.10 2.59 17.52"}}, {"sort": "scission of its P–H bond", "equation": "PH₃ → PH₂* + H*, opening one of the face's Si–Si bonds", "reacting_bonds": {"where_the_path's_search_began": "with the molecule's P brought to a Si atom bonded to one Cl and three Si, and its H to a Si atom bonded to one Cl and three Si, across the bond between those", "bonds_to_form": ["P81–Si49", "H83–Si52"], "bonds_to_break": ["P81–H83", "Si49–Si52"]}, "outcome": "One saddle was found on the path.", "values": [{"quantity": "barrier, from the bound molecule to the highest saddle", "eV": {"r²SCAN+rVV10": 1.77, "HSE06-D3(BJ)": 1.73, "optB88-vdW": 1.78, "rev-vdW-DF2": 1.71, "ωB97M-V": 2.03}, "agreement": "The slab's 5 methods with dispersion span 0.32 eV, or 18% of r²SCAN+rVV10's value."}, {"quantity": "energy of the highest saddle, from the reactants apart", "eV": {"r²SCAN+rVV10": 1.62, "HSE06-D3(BJ)": 1.55, "optB88-vdW": 1.59, "rev-vdW-DF2": 1.57, "ωB97M-V": 1.87}, "agreement": "The slab's 5 methods with dispersion agree on the sign, and span 0.32 eV, or 20% of r²SCAN+rVV10's value."}, {"quantity": "reaction energy with all the products on the surface, from the reactants apart", "eV": {"r²SCAN+rVV10": 0.41, "HSE06-D3(BJ)": 0.3, "optB88-vdW": 0.37, "rev-vdW-DF2": 0.43, "ωB97M-V": 0.31}, "agreement": "The slab's 5 methods with dispersion agree on the sign, and span 0.13 eV, or 32% of r²SCAN+rVV10's value."}], "notes": ["HSE06-D3(BJ)'s values are less sure, since the program warned of the saddle (dispersion reference change)."], "states": [{"state": "the saddle", "is": "a saddle", "energy_eV": 1.62, "lengths_Å": {"P81–Si49": 2.25, "H83–Si52": 1.91, "P81–H83": 1.52, "Si49–Si52": 3.16}, "angles_deg": {"H83–P81–Si49": 87, "Si52–Si49–P81": 66, "P81–H83–Si52": 124, "Si49–Si52–H83": 57}, "imaginary_wavenumber_per_cm": 879, "bonded_neighbours_Å": {"Si49": "Cl73 2.11, P81 2.25, Si41 2.34, Si48 2.36", "Si52": "Cl76 2.09, Si43 2.33, Si44 2.35", "P81": "H84 1.41, H82 1.44, H83 1.52, Si49 2.25", "H83": "P81 1.52"}, "loewdin_charges_e": {"Si49": 0.4, "Si52": 0.2, "P81": 0.35, "H83": 0.05, "mean of all atoms": 0.04}, "gap_eV": {"r²SCAN+rVV10": 1.42, "HSE06-D3(BJ)": 1.82}, "dipole_e_Å": -0.35}, {"state": "the path's end", "is": "a minimum", "energy_eV": 0.41, "lengths_Å": {"P81–Si49": 2.27, "H83–Si52": 1.5, "P81–H83": 2.6, "Si49–Si52": 3.5}, "bonded_neighbours_Å": {"Si49": "Cl73 2.10, P81 2.27, Si48 2.37, Si41 2.38", "Si52": "H83 1.50, Cl76 2.04, Si43 2.32, Si44 2.33", "P81": "H82 1.42, H84 1.42, Si49 2.27", "H83": "Si52 1.50"}, "loewdin_charges_e": {"Si49": 0.44, "Si52": 0.52, "P81": 0.04, "H83": -0.14, "mean of all atoms": 0.04}, "gap_eV": {"r²SCAN+rVV10": 1.52, "HSE06-D3(BJ)": 1.97}, "dipole_e_Å": -0.56}]}], "other_sorts_that_were_searched": [{"sort": "a swap of its H for the face's Cl", "equation": "Cl* + PH₃ → H* + PH₂Cl", "outcome": "The potential ranked it behind those above, so DFT didn't follow it."}], "rates": {"about": "Rates are by transition-state theory, from each named method's energies on r²SCAN+rVV10's structures, with a value for each temperature. The spread is the range of the methods' logarithms. rev-vdW-DF2 and optB88-vdW are close kin, so their agreement shows little. Gases are ideal, with their translation, rigid rotation, symmetry number and spin. Calculated vibrations are r²SCAN+rVV10's harmonic ones, of the whole molecule and of the surface's light atoms that it engages. A small imaginary one counts as real, and any under 50 cm⁻¹ is raised to that. Estimated vibrations come from a rule of ours, which turns a gas's rigid motions into soft vibrations and is fitted to calculated ones, so their prefactors are only typical ones. On 919 calculated states, most of them outside that fit, it misses the free energy's thermal part by 12% on average (about 13-fold in a rate at 280 °C), and by far more with bulky ligands, so it's shifted to match a like calculated state where there is one. Every site is taken to cover 0.2 nm², to match the calculated one, to ignore its neighbours and to trap each molecule that strikes it while it's empty. Desorption follows from that by detailed balance. “At once” marks a constant over kT/h, about 10¹³ s⁻¹, where this theory fails and no spread is given. A reaction's rate is how fast an unreacted site is converted for good, if that were its only reaction. A product can fall back until its by-product leaves, or until a further step uses it up, which is assumed to take a second. Only the time that a site spends unreacted is counted, so a rate can exceed that step's. The rate includes the wait for a molecule, so it can't exceed the collisions, and methods that all reach that limit may still differ on the barrier. Tunnelling, other conformers and a weakly bound molecule's free gliding are left out, so the spread isn't the whole error. These are single steps on an ideal face, and not rates of growth.", "celsius": [150, 250, 350, 450], "gas_pressure_Pa": 10, "log10_collisions_with_a_site_per_second": [4.6, 4.6, 4.6, 4.5], "the_whole_molecule": {"vibrations": "calculated", "entropy_of_adsorption_J_per_mol_K_at_250_C_and_1_bar": -94, "desorption": {"log10_prefactor_per_second_at_250_C": 13.3, "arrhenius_activation_energy_eV_at_250_C": {"r²SCAN+rVV10": 0.03, "optB88-vdW": 0.08, "HSE06-D3(BJ)": 0.07, "ωB97M-V": 0.05}, "log10_rate_constant_per_second": {"r²SCAN+rVV10": [12.9, 13.0, 13.0, 13.0], "rev-vdW-DF2": ["at once", "at once", 13.1, 13.1], "optB88-vdW": [12.3, 12.5, 12.6, 12.7], "HSE06-D3(BJ)": [12.5, 12.7, 12.8, 12.8], "ωB97M-V": [12.7, 12.9, 12.9, 12.9], "spread": [null, null, 0.5, 0.4]}}, "log10_share_of_sites_taken_if_it_did_not_react": {"r²SCAN+rVV10": [-8.2, -8.4, -8.5, -8.5], "rev-vdW-DF2": [-8.4, -8.5, -8.6, -8.6], "optB88-vdW": [-7.7, -7.9, -8.1, -8.2], "HSE06-D3(BJ)": [-7.9, -8.1, -8.2, -8.3], "ωB97M-V": [-8.1, -8.3, -8.4, -8.4], "spread": [0.7, 0.6, 0.5, 0.4]}}, "reactions": [{"equation": "Cl* + PH₃ → PH₂* + HCl", "vibrations": "calculated", "over_its_transition_state_from_the_bound_molecule": {"log10_prefactor_per_second_at_250_C": 10.0, "arrhenius_activation_energy_eV_at_250_C": {"r²SCAN+rVV10": 0.86, "rev-vdW-DF2": 0.84, "optB88-vdW": 0.93, "HSE06-D3(BJ)": 0.79, "ωB97M-V": 1.05}, "log10_rate_constant_per_second": {"r²SCAN+rVV10": [-0.3, 1.7, 3.0, 4.0], "rev-vdW-DF2": [0.0, 1.9, 3.2, 4.2], "optB88-vdW": [-1.0, 1.1, 2.5, 3.6], "HSE06-D3(BJ)": [0.6, 2.4, 3.6, 4.5], "ωB97M-V": [-2.4, -0.1, 1.6, 2.7], "spread": [3.0, 2.5, 2.0, 1.8]}}, "log10_reverse_rate_constant_per_second": {"r²SCAN+rVV10": [11.9, 12.0, 12.1, 12.2], "rev-vdW-DF2": [12.2, 12.3, 12.4, 12.4], "optB88-vdW": [11.9, 12.1, 12.2, 12.2], "HSE06-D3(BJ)": [11.9, 12.0, 12.1, 12.2], "ωB97M-V": [10.1, 10.5, 10.9, 11.1], "spread": [2.1, 1.8, 1.5, 1.3]}, "log10_chance_that_a_colliding_molecule_reacts_before_it_leaves": {"r²SCAN+rVV10": [-13.2, -11.3, -10.0, -9.0], "rev-vdW-DF2": [-13.0, -11.2, -9.9, -8.9], "optB88-vdW": [-13.3, -11.4, -10.1, -9.1], "HSE06-D3(BJ)": [-11.9, -10.3, -9.1, -8.3], "ωB97M-V": [-15.2, -12.9, -11.4, -10.2], "spread": [3.3, 2.6, 2.3, 1.9]}, "log10_rate_per_site_per_second_if_it_were_the_only_reaction": {"r²SCAN+rVV10": [-8.5, -6.7, -5.4, -4.5], "rev-vdW-DF2": [-8.3, -6.6, -5.3, -4.4], "optB88-vdW": [-8.7, -6.8, -5.6, -4.6], "HSE06-D3(BJ)": [-7.3, -5.7, -4.6, -3.8], "ωB97M-V": [-10.5, -8.3, -6.8, -5.7], "spread": [3.2, 2.6, 2.2, 1.9]}}, {"equation": "PH₃ → PH₂* + H*, opening one of the face's Si–Si bonds", "note": "By r²SCAN+rVV10 at 250 °C its product mostly falls back, so its rate rests on the assumed further step, and would be higher if that is quicker.", "vibrations": "calculated and estimated", "over_its_transition_state_from_the_bound_molecule": {"log10_prefactor_per_second_at_250_C": 10.0, "log10_rate_constant_per_second": {"r²SCAN+rVV10": [-10.7, -6.8, -4.1, -2.1], "rev-vdW-DF2": [-10.0, -6.2, -3.6, -1.7], "optB88-vdW": [-10.9, -6.9, -4.2, -2.2], "HSE06-D3(BJ)": [-10.3, -6.4, -3.8, -1.8], "ωB97M-V": [-13.8, -9.3, -6.2, -3.9], "spread": [3.8, 3.1, 2.6, 2.2]}}, "log10_rate_per_site_per_second_if_it_were_the_only_reaction": {"r²SCAN+rVV10": [-19.1, -17.3, -16.6, -16.1], "rev-vdW-DF2": [-18.8, -17.5, -16.8, -16.2], "optB88-vdW": [-18.7, -16.9, -16.3, -15.8], "HSE06-D3(BJ)": [-18.1, -16.2, -15.7, -15.3], "ωB97M-V": [-21.9, -17.6, -15.8, -15.4], "spread": [3.8, 1.4, 1.1, 0.9]}}]}, "run_times": ["placing of the adsorbate's starts, by geometry alone: 2 s on 4 vCPUs (AMD EPYC).", "relaxations with a learned potential, and not DFT, 2 runs (84 atoms): 1 to 19 s each on one shared H100.", "anneals by molecular dynamics, and relaxations with a learned potential, and not DFT, 3 runs (82 to 84 atoms): 10 to 31 s each on one shared H100.", "search for poses with the learned potential PET-MAD-S 1.6.0 and D3 (84 atoms): 847 s on 16 vCPUs (AMD EPYC).", "r²SCAN+rVV10 relaxation, with the learned potential PET-MAD choosing the steps, 11 runs (80 to 84 atoms): 28 to 136 s each on 16 vCPUs (AMD EPYC, Intel Xeon).", "r²SCAN+rVV10 single point, with a search for lower electronic states, 14 runs (80 to 84 atoms): 49 to 197 s each on 16 vCPUs (AMD EPYC, Intel Xeon).", "r²SCAN+rVV10 relaxation of a molecule in the DFT code, with the learned potential PET-MAD choosing the steps, 2 runs (2 to 4 atoms): 16 to 87 s each on 8 vCPUs (Intel Xeon).", "r²SCAN+rVV10 single point of a molecule in the DFT code, with a search for lower electronic states, 2 runs (2 to 4 atoms): 21 to 48 s each on 8 vCPUs (Intel Xeon).", "search for the step's paths with the learned potential PET-MAD and D3(BJ), 3 runs (84 atoms): 1,261 to 6,067 s each on 16 vCPUs (AMD EPYC, Intel Xeon).", "first guesses at the step's saddles with the learned potential PET-MAD and D3(BJ), 3 runs (84 atoms): 242 to 268 s each on 16 vCPUs (AMD EPYC).", "searches for saddles and their ends with a learned potential, and not DFT, 9 runs (84 atoms): 5 to 218 s each on one shared H100.", "turning groups about their bonds, with no energies, 3 runs: 2 to 3 s each on 4 vCPUs (AMD EPYC, Intel Xeon).", "checks of the proposed structures with the learned potential PET-MAD and D3(BJ), 3 runs (84 atoms): 97 to 494 s each on 8 vCPUs (AMD EPYC).", "r²SCAN+rVV10 search for saddles and their ends in the DFT code, with the learned potential PET-MAD choosing the steps, 2 runs (84 atoms): 468 to 735 s each on 32 vCPUs (AMD EPYC, Intel Xeon).", "rev-vdW-DF2 single point of a molecule in the DFT code, with a search for lower electronic states, 2 runs (2 to 4 atoms): 31 to 34 s each on 8 vCPUs (Intel Xeon).", "optB88-vdW single point of a molecule in the DFT code, with a search for lower electronic states, 2 runs (2 to 4 atoms): 29 to 34 s each on 8 vCPUs (Intel Xeon).", "HSE06-D3(BJ) single point of a molecule in the DFT code, with a search for lower electronic states, 2 runs (2 to 4 atoms): 32 to 35 s each on 8 vCPUs (Intel Xeon).", "ωB97M-V single point of a molecule in the DFT code, with a search for lower electronic states, 2 runs (2 to 4 atoms): 63 to 86 s each on 8 vCPUs (Intel Xeon).", "rev-vdW-DF2 single point, with a search for lower electronic states, 2 runs (80 to 84 atoms): 36 to 105 s each on 16 vCPUs (AMD EPYC, Intel Xeon).", "optB88-vdW single point, with a search for lower electronic states, 2 runs (80 to 84 atoms): 50 to 88 s each on 16 vCPUs (AMD EPYC, Intel Xeon).", "HSE06-D3(BJ) single point, with a search for lower electronic states, 2 runs (80 to 84 atoms): 288 to 315 s each on 16 vCPUs (AMD EPYC, Intel Xeon).", "ωB97M-V single point, with a search for lower electronic states, 2 runs (80 to 84 atoms): 754 to 4,579 s each on 16 vCPUs (AMD EPYC, Intel Xeon).", "rev-vdW-DF2 single points on 5 structures in the DFT code, with a search for lower electronic states (84 atoms): 271 s on 16 vCPUs (Intel Xeon).", "optB88-vdW single points on 5 structures in the DFT code, with a search for lower electronic states (84 atoms): 932 s on 16 vCPUs (Intel Xeon).", "HSE06-D3(BJ) single points on 5 structures in the DFT code, with a search for lower electronic states (84 atoms): 1,094 s on 16 vCPUs (AMD EPYC).", "ωB97M-V single points on 5 structures in the DFT code, with a search for lower electronic states (84 atoms): 10,382 s on 16 vCPUs (Intel Xeon).", "rev-vdW-DF2 single points on 3 structures in the DFT code, with a search for lower electronic states (84 atoms): 205 s on 16 vCPUs (Intel Xeon).", "optB88-vdW single points on 3 structures in the DFT code, with a search for lower electronic states (84 atoms): 137 s on 16 vCPUs (AMD EPYC).", "HSE06-D3(BJ) single points on 3 structures in the DFT code, with a search for lower electronic states (84 atoms): 848 s on 16 vCPUs (AMD EPYC).", "ωB97M-V single points on 3 structures in the DFT code, with a search for lower electronic states (84 atoms): 2,426 s on 16 vCPUs (AMD EPYC).", "r²SCAN+rVV10 force constants by finite differences in the DFT code, 5 runs (80 to 84 atoms): 227 to 342 s each on 16 vCPUs (AMD EPYC, Intel Xeon).", "r²SCAN+rVV10 force constants by finite differences in the DFT code, 2 runs (2 to 4 atoms): 73 to 112 s each on 8 vCPUs (Intel Xeon)."]}